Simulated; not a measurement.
{"formula": "Zn2VO(PO4)2", "space_group": "I4cm", "property": "Bader charges", "method": {"name": "r²SCAN+U (U = 1 eV on V), with Bader's analysis of the density", "program": "our DFT code", "known_error": "In our tests on over 100 crystals, our DFT code's and VASP's mean charges of an element differed by 0.01 e in the median, and by about 0.3 e at most, in perchlorates, where our DFT code's match a calculation with all the electrons."}, "notes": ["Sites are numbered by element in the order of the structure's list, and are given only where an element's atoms differ by 0.05 e or more.", "A Bader charge is not an oxidation state: in a salt it's usually smaller, and in an alloy it also counts how the atoms share the space.", "Our own script averages the atoms' charges, and gives any maximum of the density on a bond between two like atoms of a non-metal or metalloid to those atoms.", "The remaining notes are on the crystal's structure and ground state.", "r²SCAN+U can choose the wrong magnetic order, or give one to a crystal that really has none.", "A U can give moments to a compound with one d electron that really has none, as it does the metal SrVO₃, and VO₂, whose ions really pair."], "values": {"mean_charges_e": {"Zn": 1.45, "V": 2.14, "P": 3.89, "O": -1.42}, "charges_of_unlike_sites_e": {"O1": -0.8, "O2": -1.5, "O3": -1.53, "O4": -1.49}, "mean_basin_volumes_Å3": {"Zn": 10.1, "V": 8.0, "P": 2.8, "O": 16.1}}, "structure": {"cell": {"a": 8.912, "c": 9.067}, "sites": [["Zn", "8c", 0.1182, 0.6182, 0], ["V", "4a", 0, 0, 0.1638], ["P", "8c", 0.1937, 0.6937, 0.6446], ["O", "4a", 0, 0, 0.338], ["O", "8c", 0.105, 0.605, 0.5274], ["O", "8c", 0.1493, 0.6493, 0.7969], ["O", "16d", 0.1355, 0.1729, 0.6119]], "relaxed_in": "r²SCAN+U (U = 1 eV on V)", "starting_structure": "a measured one from the Crystallography Open Database"}, "ground_state": {"method": "r²SCAN+U", "program": "our DFT code", "energy_above_hull_meV_per_atom": 5, "magnetic_order": "antiferromagnetic"}, "run_times": {"this_property": ["Our DFT code, r²SCAN+U single point with Bader charges (28 atoms, 5×5×5 k-mesh, spin-polarised): 52 s on 16 vCPUs (Intel Xeon)."]}}